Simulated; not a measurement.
{"formula": "Nd2MgRuO6", "space_group": "P2_1/c", "property": "Mössbauer parameters", "of": {"nucleus": "99Ru"}, "method": {"name": "r²SCAN", "program": "our DFT code", "known_error": "In our tests its isomer shifts missed 11 measured ones by 0.06 mm/s on average, of a range of 1.9."}, "notes": ["The parameters are for atoms at rest. Velocities are for the γ ray of 89.4 keV. The coupling is eQVzz, for the excited level's tabulated quadrupole moment Q of +231 mb (Stone, IAEA, INDC(NDS)-0833, 2021).", "The hyperfine field rests on the calculated magnetic order, leaves out its orbital and dipolar parts, which can be as large, and isn't given as a value. In our tests on two oxides, with parallel spins, it was 0.9 and 2.9 times the measured one.", "The isomer shift is against Ru metal, from the density at the nucleus by a straight line that is fitted to the measured shifts of 11 sites. Four of those are complex ions, which we calculated in salts of our own choice. We haven't compared this nucleus's calculated couplings with measured ones. Any hyperfine field from the 4f moments of Nd is left out.", "The gradients are those of the magnetic state, whose order, uneven filling of the orbitals or slight distortion can give a site a gradient or an asymmetry that the structure's symmetry forbids.", "The gradient at Ru depends on how its open d shell is filled, which spin–orbit coupling, left out here, can change. In our tests on four salts of Fe with nearly degenerate d orbitals, the splittings were mostly 1.6 to 3 times too large.", "The remaining notes are on the crystal's structure and ground state.", "Nd is calculated as trivalent, with its 4f electrons held in the core, so their moment and levels are left out. Its PAW file is pslibrary's, regenerated with an added f projector that was set by agreement with VASP.", "r²SCAN can choose the wrong magnetic order, or give one to a crystal that really has none."], "caution": "The crystal's structure or ground state is in some doubt; see the notes after the results.", "values": {"sites": {"Ru": {"isomer_shift_mm_per_s": -0.24, "quadrupole_coupling_mm_per_s": 1.35, "Vzz_1e21_V_per_m2": 17.4, "asymmetry": 0.56, "Vzz_axis": "at 42° to its shortest bond (to O)", "contact_hyperfine_field_T": null}}}, "structure": {"cell": {"a": 5.47, "b": 5.692, "c": 9.437, "beta": 124.7}, "sites": [["Nd", "4e", 0.267, 0.0626, 0.7509], ["Mg", "2a", 0, 0, 0], ["Ru", "2d", 0.5, 0, 0.5], ["O", "4e", 0.1612, 0.0222, 0.2547], ["O", "4e", 0.2488, 0.6984, 0.0451], ["O", "4e", 0.3524, 0.2057, 0.0512]], "relaxed_in": "r²SCAN", "starting_structure": "a calculated one from the Open Quantum Materials Database"}, "ground_state": {"method": "r²SCAN", "program": "our DFT code", "energy_above_hull_meV_per_atom": 0, "magnetic_order_without_4f_moments": "ferromagnetic", "kind_of_order_is_decided_in_this_method": false}, "notes_on_the_results": {"notes": ["At Ru the calculation gives a contact hyperfine field of −36.0 T, counted as positive along the crystal's net spin moment.", "By Löwdin's projections, Ru's d orbitals hold 6.21 electrons, and dxy + dx²−y² − (dxz + dyz)/2 − dz² is +0.56, with z along the axis of Vzz. These counts move charge from anions to cations, so they compare only between sites with like neighbours, and to about 0.03 electron. A positive imbalance makes Vzz more positive, but uneven p orbitals, which aren't counted, often outweigh it.", "The remaining notes are on the crystal's structure and ground state.", "The magnetic order is undecided, since the lowest states are too close to rank with confidence.", "Without a U, the gap in r²SCAN of a compound with moments on an open d shell can be several times too narrow.", "The ground state leaves out spin–orbit coupling, which is strong on Ru, and can change or remove the moments, and with them the order and any gap."]}, "run_times": {"this_property": ["Our DFT code, r²SCAN single point with electric field gradients (20 atoms, 192 k-points, spin-polarised): 29 s on 16 vCPUs (AMD EPYC).", "Our DFT code, r²SCAN single point (20 atoms, 192 k-points, spin-polarised): 37 s on 16 vCPUs (AMD EPYC).", "Together these used 18 vCPU-minutes."]}}